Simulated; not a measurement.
{"formula": "CoAsO2Cl", "space_group": "P2_1/m", "property": "magnetic ground state among collinear orders", "method": {"name": "r²SCAN+U (U = 2.3 eV on Co)", "program": "dft", "known_error": "On oxides and halides with a U in our tests, it told rightly whether a magnet has a net moment or is an antiferromagnet in 158 of 184, missed measured ordered moments by 0.3 μB on average, and gave an order to 10 of 11 that really have none. Its competing phases and elements may have used any of our builds. Put on one zero, their energies agreed within 0.13 meV per atom in nine of ten, but about one magnetic run in fifty ended in another state."}, "notes": ["The moments are spins alone, and a site's is that within a sphere whose radius is about 0.4 of its atom's shortest bond.", "In our tests on oxides, the gap in r²SCAN with a U missed measured ones by 0.5 eV on average, and was about as often too wide as too narrow."], "caution": "Some of these results are doubtful; see the notes after them.", "structure": {"cell": {"a": 5.82, "b": 3.748, "c": 6.997, "beta": 104.55}, "sites": [["Co", "2e", 0.1914, 0.25, 0.44], ["As", "2e", 0.1567, 0.25, 0.9035], ["O", "2e", 0.9628, 0.25, 0.0853], ["O", "2e", 0.9785, 0.25, 0.65], ["Cl", "2e", 0.5422, 0.25, 0.3213]], "relaxed_in": "r²SCAN+U (U = 2.3 eV on Co)", "starting_structure": "a calculated one from the Open Quantum Materials Database"}, "values": {"magnetic_order": "antiferromagnetic", "kind_of_order_is_decided_in_this_method": true, "net_moment_μB_per_formula_unit": 0.0, "site_moments_μB": {"Co": [2.63, -2.63]}, "list_of_orders": [{"order": "the ground state's order (spins opposed in half of the Co–Co pairs at 3.18 Å, half at 3.95 Å, none at 5.82 Å and none at 7.00 Å)", "energy_meV_per_magnetic_atom": -5.8}, {"order": "spins opposed in half of the Co–Co pairs at 3.18 Å, half at 3.95 Å, none at 5.82 Å and all at 7.00 Å", "energy_meV_per_magnetic_atom": -5.7}, {"order": "spins opposed in half of the Co–Co pairs at 3.18 Å, half at 3.95 Å, all at 5.82 Å and all at 7.00 Å", "energy_meV_per_magnetic_atom": -5.0}, {"order": "spins opposed in half of the Co–Co pairs at 3.18 Å, half at 3.95 Å, all at 5.82 Å and none at 7.00 Å", "energy_meV_per_magnetic_atom": -4.8}, {"order": "parallel spins", "energy_meV_per_magnetic_atom": 0}, {"order": "spins opposed in all of the Co–Co pairs at 3.18 Å, all at 3.95 Å, none at 5.82 Å and all at 7.00 Å", "energy_meV_per_magnetic_atom": 2.1}]}, "ground_state": {"method": "r²SCAN+U", "program": "dft", "energy_above_hull_meV_per_atom": 88}, "notes_on_the_results": {"notes": ["By their coarse meshes of k-points, the list's energies can be several meV off.", "Spins are opposed in half of the Co–Co pairs at 3.18 Å and in all at 3.75 Å. The spins form (010) layers 1.9 Å apart, two up and two down.", "This is the lowest state found from 13 collinear starts. The list's distances and energies, per Co, are from rougher runs with fewer k-points, on the structure relaxed from parallel spins. With the full k-points, and relaxed only where that promised a gain, this state lies 5.8 meV per Co below parallel spins. Relaxing this order promised next to no gain, so its structure is the one to which the parallel start relaxed. The list leaves out further states, from −1.7 up.", "The electrons with a U may settle in several states, and this is the lowest that a search found in this cell."]}}